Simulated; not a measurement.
{"formula": "MgGe4V2O12", "space_group": "P1", "property": "effective masses", "method": {"name": "r²SCAN+U without spin–orbit coupling or phonons, as the bare bands' conductivity masses, averaged over each edge's carriers at 300 K", "program": "The DFT code and BoltzTraP2 26.3.1"}, "notes": ["A carrier's mass is the harmonic mean over directions.", "The distance to the next band is the least at one k-point, among the states within 0.1 eV of the edge.", "The moments are held in their order, which a real crystal may have lost at 300 K. Another order, even of nearly the same energy, can halve or double a heavy mass.", "Values are capped at 50 mₑ. A heavier mass is only rough, and the interpolation's noise can make it far too light.", "These masses can depend strongly on the U, and with the same U two codes differed by a quarter in one of our tests. Real carriers in such a crystal may hop as small polarons, which are left out.", "The remaining notes are on the crystal's structure and ground state.", "In our tests on oxides, the gap in r²SCAN with a U missed measured ones by 0.5 eV on average, and was about as often too wide as too narrow.", "r²SCAN+U can choose the wrong magnetic order, or give one to a crystal that really has none.", "With a U, an order of the d orbitals can distort a crystal far more than it really does."], "caution": "Some of these results are doubtful; see the notes after them.", "structure": {"cell": {"a": 5.447, "b": 6.728, "c": 6.856, "alpha": 79.92, "beta": 73.41, "gamma": 72.31}, "sites": [["Mg", "1a", 0, 0, 0], ["Ge", "1a", 0.015, 0.5361, 0.8825], ["Ge", "1a", 0.5063, 0.3515, 0.0747], ["Ge", "1a", 0.5114, 0.9056, 0.6636], ["Ge", "1a", 0.9801, 0.1095, 0.4798], ["V", "1a", 0.4961, 0.8162, 0.187], ["V", "1a", 0.9892, 0.6307, 0.3668], ["O", "1a", 0.0114, 0.3475, 0.3502], ["O", "1a", 0.0859, 0.9258, 0.2951], ["O", "1a", 0.1583, 0.0299, 0.6712], ["O", "1a", 0.3501, 0.4173, 0.8725], ["O", "1a", 0.3938, 0.544, 0.2454], ["O", "1a", 0.4079, 0.8481, 0.9273], ["O", "1a", 0.583, 0.084, 0.1442], ["O", "1a", 0.6043, 0.7594, 0.451], ["O", "1a", 0.6507, 0.1177, 0.6049], ["O", "1a", 0.8545, 0.332, 0.9607], ["O", "1a", 0.9045, 0.7121, 0.0718], ["O", "1a", 0.9379, 0.6733, 0.6617]], "relaxed_in": "r²SCAN+U (U = 1 eV on V)", "starting_structure": "a calculated one from the Materials Project"}, "values": {"electron_mass_mₑ": 14, "electron_masses_by_direction_mₑ": {"at 18° from [11−1]": 6.4, "at 12° from [1−1−1]": 20, "at 24° from [101]": "over 50"}, "electron_density_of_states_mass_mₑ": 9.7, "effective_density_of_conduction_states_at_300_K_per_cm3": 7.5e+20, "distance_to_the_next_conduction_band_of_its_spin_eV": 0.04, "hole_mass_mₑ": 18, "hole_masses_by_direction_mₑ": {"at 2° from b": 6.4, "at 10° from the normal to the ab plane": "over 50", "at 21° from a": "over 50"}, "hole_density_of_states_mass_mₑ": 12, "effective_density_of_valence_states_at_300_K_per_cm3": 1e+21, "distance_to_the_next_valence_band_of_its_spin_eV": 0.08}, "ground_state": {"method": "r²SCAN+U", "program": "dft", "energy_above_hull_meV_per_atom": 43, "magnetic_order": "antiferromagnetic"}, "notes_on_the_results": {"notes": ["Electrons: 6.36 mₑ at 18° from [11−1], 20.0 at 12° from [1−1−1] and 250 at 24° from [101], with a harmonic mean of 14.2. Their density-of-states mass, with all bands and valleys, is 9.66 mₑ. At the edge's own wavevector, the next band of its spin lies 0.18 eV higher. Among the states within 0.1 eV of the edge, that vertical distance falls to about 0.04 eV.", "Holes: 6.40 mₑ at 2° from b, 100 at 10° from the normal to the ab plane and 320 at 21° from a, with a harmonic mean of 17.7. Their density-of-states mass, with all bands and valleys, is 12.0 mₑ. At the edge's own wavevector, the next band of its spin lies 0.20 eV lower. Among the states within 0.1 eV of the edge, that vertical distance falls to about 0.08 eV.", "The gap of these bands, 1.67 eV, is well under HSE06's, 3.24, but HSE06 can overstate the gaps of such compounds, so either may be the nearer.", "The magnetic cell is twice as large as the crystal's primitive cell. That folds the bands, so the next band can be the same one, brought from another wavevector.", "The remaining notes are on the crystal's structure and ground state.", "The crystal's relaxation began in space group C2 with 19 atoms in the primitive cell, and didn't keep that symmetry."], "on_the_method": {"known_error": "We have no test on magnets or on bands as narrow as its electrons' and holes', whose masses depend strongly on the functional and the U, and whose real carriers often hop as small polarons."}}, "run_times": {"this_property": ["r²SCAN+U single point with band energies, 4 runs (38 atoms, 100 k-points, spin-polarised): from 2.9 min (bands at 61 k-points) to 12 min (bands at 308 k-points) on 16 vCPUs (AMD EPYC), summing to 30 min.", "BoltzTraP2, band interpolation and Boltzmann transport (38 atoms, 12 bands, 329 irreducible k-points): 5 s on 4 vCPUs (AMD EPYC).", "Together these used 7.9 vCPU-hours."]}}